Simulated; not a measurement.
{"title": "A matched pair for the selective deposition of Mo: MoCl₅, with phenol as the inhibitor, on TiN(100) and on Al₂O₃", "precursor": "MoCl₅ [molybdenum pentachloride]", "inhibitor": "phenol", "series": ["Selective deposition: MoCl₅ [molybdenum pentachloride], after each inhibitor, on two surfaces. The first is bare TiN(100), and the second is amorphous Al₂O₃ with 7.2 OH per nm²"], "method": "Plane-wave PAW DFT, on periodic slabs. Learned potentials quenched any glass and proposed the poses and paths, and r²SCAN+rVV10 refined the lowest, so it gives the structures, bond lengths and charges. The other functionals' energies are single points on those structures, with hybrids only where the slab has a gap. A lower pose or path may exist, and only a few sorts of first reaction were searched. On a layer those were up to three sorts at what is left of the surface, and one attack on the inhibitor.", "known_errors": "Such calculations failed our test of whether they predict a measured selectivity. A kinetic rule, which we fixed beforehand, turned their energies into a call of growth on one surface, on the other, or with no selectivity. It was right for 22 of 50 published cases (44%), where always saying “no selectivity” is right for 25. Of the 25 selective cases it got 6 and had 3 backwards, and it called 9 of the other 25 selective. Where all the functionals agreed it was right for 19 of 38. On 24 further cases it got 11, as does that same guess. This tests the slabs, the energies and that rule together, and says nothing of any one energy's accuracy. The simpler comparisons of rates that are given here weren't tested themselves, and neither they nor the methods' agreement should be read as a forecast of whether or where a film grows. Each surface is one small, ideal patch, which is taken to stay as it is. A rate is that of the most reactive site that was found, however scarce, so a face with few such sites can seem as reactive as one with many. Steps, grain boundaries, dirt, later reactions, the precursor's decomposition in the gas and the growth of nuclei are left out, so a ratio of first steps' rates isn't a film's selectivity. This method's transition states missed our check against measurements: r²SCAN+rVV10 put 18 of 19, mostly of small molecules on silicon and metals, lower against the gas than experiments do, and was off by 0.38 eV on average (76% of their mean size, or 3.7 decades in a rate at 250 °C), and rev-vdW-DF2 by 0.30 eV (59%). A second check judged r²SCAN+rVV10's mean errors by pass marks that we fixed beforehand. Its measurements are mostly of small molecules, and its desorptions mostly of weakly bound ones, near 200 K. The 55 free-energy barriers to desorption from metals were 22% off, mostly too high, which passes, but is no better than guessing one value for all (rev-vdW-DF2 was 30% off, mostly too low, and misses). Without Au and Ag r²SCAN+rVV10's error is 32%, which would miss. The 31 on bare oxides and graphite were 18% off, which passes (rev-vdW-DF2 was 29% off, and misses). The 20 prefactors of desorption were 1.5 decades off, mostly too high, which only just passes, but is no better than guessing one value for all. The 16 free-energy barriers to a first reaction on metals were 26% off, mostly too low, which misses (rev-vdW-DF2 was 26% off, mostly too low, and misses). The 14 free-energy barriers to a layer's decomposition on metals were 51% off, mostly too high, which misses, and is no better than guessing one value for all (rev-vdW-DF2 was 50% off, and misses). The worst was four times too high, in a perfect layer that left its fragments no free site, and 3 more layers gave no value. The 10 chances that a precursor reacts at a collision were 4.2 decades off, too high in 8, which misses, and is no better than guessing one value for all (rev-vdW-DF2 was 4.0 decades off, too high in 8, and misses). About half of those references are our estimates from the dose that saturates a face, whereas the calculation is for its best site. The 12 chances that H₂ or CH₄ reacts at a collision with a metal were 1.6 decades off, too high in 12, which passes (rev-vdW-DF2 was 1.0 decades off, too high in 10, and passes). The 43 full layers' densities were 27% off, which misses. On metals the outcome was right for 42 of 43 molecules that react on heating, and 18 of 27 that leave whole, which misses. Another 5 of its slowest cases hadn't ended. No rate was checked for a precursor of Mo, Ru or Hf, on a native oxide, or for any precursor on a layer. The Al₂O₃ slab isn't in its lowest form. The values here count from the slab as it was prepared, unless they say otherwise.", "definitions": "Energies are electronic ones, in eV, with no zero-point term. A binding energy, a top and a reaction energy count from the surface and the molecule apart, and are negative where they lie lower. A reaction's top is its highest saddle, or what stands in for one, and its products may lie higher still. Its barrier is that top above the whole molecule's bound state, as it's given. No barrier was searched between that state and the gas or a path's start, so the desorption barrier is taken as the binding's size. A reaction's values are those of the site where its path was followed, and its product may lie lower at another. A table of the fastest reaction's rates takes each method's own fastest at each temperature. But on a layer each reaction's way in from the gas was followed too, and gives the top where it's the harder step. A layer's loss counts from the intact layer, with any co-reactant apart. It's that of one of the better-held molecules, so a weaker one may go sooner, and the last ones later. A method that has no value for it is given r²SCAN+rVV10's in the fates. Those and the uptakes are a freshly dosed layer's, before any co-reactant. A star marks what is bound to the surface, and ·H a molecule or ligand that has taken up a hydrogen.", "rates": {"about": "Rates are by transition-state theory, from each named method's energies on r²SCAN+rVV10's structures, with a value for each temperature. The spread is the range of the methods' logarithms. rev-vdW-DF2 and optB88-vdW are close kin, so their agreement shows little. Gases are ideal, with their translation, rigid rotation, symmetry number and spin. Calculated vibrations are r²SCAN+rVV10's harmonic ones, of the whole molecule and of the surface's light atoms that it engages. A small imaginary one counts as real, and any under 50 cm⁻¹ is raised to that. Vibrations from the clean face are r²SCAN+rVV10's harmonic ones for the same sort of state without the inhibitor, so they leave out any entropy that crowding takes. Estimated vibrations come from a rule of ours, which turns a gas's rigid motions into soft vibrations and is fitted to calculated ones, so their prefactors are only typical ones. On 919 calculated states, most of them outside that fit, it misses the free energy's thermal part by 12% on average (about 13-fold in a rate at 280 °C), and by far more with bulky ligands, so it's shifted to match a like calculated state where there is one. Every site is taken to cover 0.2 nm², to match the calculated one, to ignore its neighbours and to trap each molecule that strikes it while it's empty. Desorption follows from that by detailed balance. “At once” marks a constant over kT/h, about 10¹³ s⁻¹, where this theory fails and no spread is given. A reaction's rate is how fast an unreacted site is converted for good, if that were its only reaction. A product can fall back until its by-product leaves, or until a further step uses it up, which is assumed to take a second. Only the time that a site spends unreacted is counted, so a rate can exceed that step's. A layer's group that leaves as a molecule counts as lost only once it's in the gas. An H atom that splits off an arriving molecule on a metal is assumed not to return. The rate includes the wait for a molecule, so it can't exceed the collisions, and methods that all reach that limit may still differ on the barrier. Tunnelling, other conformers and a weakly bound molecule's free gliding are left out, so the spread isn't the whole error. These are single steps on an ideal face, and not rates of growth.", "celsius": [250, 400, 550], "pressures_Pa": {"precursor": 10, "inhibitor": 100}}, "surfaces": {"TiN(100)": {"is": "bare TiN(100)", "work_function_eV": {"r²SCAN+rVV10": 2.79}}, "Al₂O₃": {"is": "amorphous Al₂O₃ with 7.2 OH per nm²", "note": "This is one patch of 1.1 nm² of one glass, whose sites differ from each other and from other patches'.", "its_form_here": "These are the values of another form of the surface, 0.15 eV below the prepared one in r²SCAN+rVV10, to which it relaxed once a molecule was taken off.", "slab's_band_edges_from_the_vacuum_eV": {"r²SCAN+rVV10": {"highest_filled": -6.02, "lowest_empty": -1.62}, "HSE06-D3(BJ)": {"highest_filled": -6.81, "lowest_empty": -1.44}}}}, "precursor_on_the_clean_surfaces": {"TiN(100)": {"cell": "1.16 nm², 104 atoms before the gas, 3×3 k-points and 510 eV", "whole_molecule": {"held_by": "4 bonds between its Cl and the face's Ti and 1 bond between its Mo and the face's N", "shortest_distances_Å": {"its Cl to the face's Ti": 2.42, "its Mo to the face's N": 2.23}, "its_most_stretched_bond": "Mo–Cl, by 10%", "bader_charge_of_the_bound_molecule_e": -1.43, "binding_energy_eV": {"r²SCAN+rVV10": -6.57, "rev-vdW-DF2": -5.69, "optB88-vdW": -5.89, "spread": "0.88 eV (13%)"}, "vibrations": "calculated", "desorption": {"log10_prefactor_per_second_at_400_C": 18.9, "log10_rate_constant_per_second": {"r²SCAN+rVV10": [-43.1, -29.3, -20.5], "rev-vdW-DF2": [-34.6, -22.7, -15.1], "optB88-vdW": [-36.6, -24.2, -16.4], "spread": [8.5, 6.6, 5.4]}}}, "fastest_reaction_by_r²SCAN+rVV10_at_400_C": {"equation": "MoCl₅ → MoCl₄* + Cl*", "doubts": ["Some of these results are doubtful; see the notes after them."], "sort": "scission of its Mo–Cl bond", "lengths_at_its_top_Å": {"Mo–Cl, parting": 3.46}, "bader_charge_of_the_gas's_atoms_at_its_end_e": -1.78, "reaction_energy_eV": {"r²SCAN+rVV10": -6.79, "rev-vdW-DF2": -5.97, "optB88-vdW": -6.19, "spread": "0.82 eV (12%)"}, "vibrations": "calculated", "log10_prefactor_per_second_at_400_C": 12.8, "notes_on_the_results": {"doubts": ["By r²SCAN+rVV10 at 400 °C its product mostly falls back, so its rate rests on the assumed further step, and would be higher if that is quicker."]}}}}, "inhibitor_on_the_clean_surfaces": {"TiN(100)": {"cell": "1.16 nm², 104 atoms before the gas, 3×3 k-points and 540 eV", "whole_molecule": {"held_by": "1 bond between its O and the face's Ti and 1 hydrogen bond between its H and the face's N", "shortest_distances_Å": {"its O to the face's Ti": 2.41, "its H to the face's N": 2.14}, "bader_charge_of_the_bound_molecule_e": -0.08, "binding_energy_eV": {"r²SCAN+rVV10": -1.13, "rev-vdW-DF2": -0.92, "optB88-vdW": -1.07, "spread": "0.21 eV (19%)"}, "vibrations": "calculated", "desorption": {"log10_prefactor_per_second_at_400_C": 17.0, "log10_rate_constant_per_second": {"r²SCAN+rVV10": [7.3, 9.5, 10.8], "rev-vdW-DF2": [9.2, 11.0, 12.1], "optB88-vdW": [7.8, 9.9, 11.2], "spread": [1.9, 1.5, 1.3]}}}, "fastest_reaction_by_r²SCAN+rVV10_at_400_C": {"equation": "phenol → OPh* + H*, by O–H scission, with the H going to the face's N", "doubts": ["Some of these results are doubtful; see the notes after them."], "sort": "scission of its O–H bond at the face's N", "lengths_at_its_top_Å": {"O–H, parting": 1.19, "H–N, forming": 1.35}, "bader_charge_of_the_gas's_atoms_at_its_end_e": -0.36, "reaction_energy_eV": {"r²SCAN+rVV10": -1.43, "rev-vdW-DF2": -1.12, "optB88-vdW": -1.29, "spread": "0.31 eV (22%)"}, "vibrations": "calculated", "log10_prefactor_per_second_at_400_C": 12.6, "notes_on_the_results": {"doubts": ["By r²SCAN+rVV10 at 400 °C its H could return within a second, so its rate holds only if that H is carried off."]}}, "other_reactions": [{"equation": "phenol → C₆H₅O* + H*, by C–H scission, with the H going to the face's N", "r²SCAN+rVV10": {"reaction_energy_eV": -0.02}, "notes_on_the_results": {"doubts": ["At 400 °C its product mostly falls back."]}}, {"equation": "phenol → C₆H₅O* + H*, by C–H scission, on the face's metal atoms", "doubts": ["Some of these results are doubtful; see the notes after them."], "r²SCAN+rVV10": {"reaction_energy_eV": -0.45}, "notes_on_the_results": {"doubts": ["Its reaction energy is that of a lower form of the product, to which no way was calculated."]}}]}, "Al₂O₃": {"cell": "1.11 nm², 111 atoms before the gas, 1×1 k-points and 540 eV", "doubts": ["Some of these results are doubtful; see the notes after them."], "whole_molecule": {"held_by": "1 hydrogen bond between its H and the face's O and 1 hydrogen bond between its O and the face's H", "shortest_distances_Å": {"its H to the face's O": 1.43, "its O to the face's H": 1.5}, "its_most_stretched_bond": "O–H, by 10%", "bader_charge_of_the_bound_molecule_e": 0.0, "binding_energy_eV": {"r²SCAN+rVV10": -1.33, "rev-vdW-DF2": -1.18, "optB88-vdW": -1.37, "HSE06-D3(BJ)": -1.43, "ωB97M-V": -1.3, "spread": "0.25 eV (19%)"}, "vibrations": "calculated", "desorption": {"log10_prefactor_per_second_at_400_C": 17.9, "log10_rate_constant_per_second": {"r²SCAN+rVV10": [6.1, 8.8, 10.4], "rev-vdW-DF2": [7.6, 9.9, 11.3], "optB88-vdW": [5.7, 8.5, 10.2], "HSE06-D3(BJ)": [5.2, 8.0, 9.8], "ωB97M-V": [6.4, 9.0, 10.6], "spread": [2.4, 1.9, 1.5]}}}, "fastest_reaction_by_r²SCAN+rVV10_at_400_C": {"equation": "OH* + phenol → OPh* + H₂O", "sort": "condensation of its O–H with the face's O–H group", "lengths_at_its_top_Å": {"O–H, parting": 1.24, "H–O, forming": 1.18, "Al–O, forming": 2.13}, "reaction_energy_with_the_by_product_in_the_gas_eV": {"r²SCAN+rVV10": -0.56, "rev-vdW-DF2": -0.47, "optB88-vdW": -0.64, "HSE06-D3(BJ)": -0.72, "ωB97M-V": -0.66, "spread": "0.25 eV (45%)"}, "desorption_barrier_of_the_by_product_eV": {"r²SCAN+rVV10": 0.24, "rev-vdW-DF2": 0.16, "optB88-vdW": 0.16, "HSE06-D3(BJ)": 0.04, "ωB97M-V": 0.16, "spread": "0.20 eV (83%)"}, "vibrations": "calculated", "log10_prefactor_per_second_at_400_C": 12.7}, "other_reactions": [{"equation": "phenol → OPh* + H*, by O–H scission", "r²SCAN+rVV10": {"reaction_energy_eV": -1.19}, "notes_on_the_results": {"doubts": ["At 400 °C its product mostly falls back.", "A path with a saddle 0.11 eV lower was passed over, for its poorer product or its other stages."]}}], "notes_on_the_results": {"doubts": ["One of the face's protons moved to, or well towards, another atom under the bound molecule. The binding includes that, and no barrier to it was searched for."]}}}, "inhibitor_layers": {"TiN(100)": {"form": "a layer of C₆H₅O from phenol, held by O–Ti bonds (phenol → C₆H₅O* + ½ H₂)", "doubts": ["Some of these results are doubtful; see the notes after them."], "molecules_in_the_cell": 10, "molecules_per_nm2": 5.6, "height_Å": 6.7, "bonds_to_the_face": {"O–Ti": {"for_each_molecule": 1.0, "mean_Å": 1.82}}, "share_of_the_face_hidden_from_above": 1.0, "widest_opening_from_above_Å": 0.0, "widest_opening_with_one_missing_Å": 1.2, "energy_of_adding_the_first_eV": {"r²SCAN+rVV10": -1.96, "rev-vdW-DF2": -1.63, "optB88-vdW": -1.84, "spread": "0.33 eV (17%)"}, "notes_on_the_results": {"doubts": ["The program warned of the cell with 6 molecules (density in vacuum).", "The program warned of the cell with 7 molecules (density in vacuum).", "The program warned of the cell with 8 molecules (density in vacuum).", "The program warned of the cell with 9 molecules (density in vacuum).", "The program warned of the cell with 10 molecules (density in vacuum).", "The program warned of the cell with 11 molecules (density in vacuum).", "The program warned of the layer with a hole (density in vacuum)."]}}, "Al₂O₃": {"form": "a layer of C₆H₅O from phenol, held by O–Al bonds, in place of some of the face's OH (phenol + OH* → C₆H₅O* + H₂O)", "molecules_in_the_cell": 4, "molecules_per_nm2": 3.6, "height_Å": 3.8, "bonds_to_the_face": {"O–Al": {"for_each_molecule": 1.2, "mean_Å": 1.83}}, "hydrogen_bonds": {"the face's O–H to its O": {"for_each_molecule": 0.8, "mean_Å": 1.99}}, "share_of_the_face_hidden_from_above": 0.92, "widest_opening_from_above_Å": 1.3, "widest_opening_with_one_missing_Å": 3.8, "face's_protons_left_in_the_cell": {"O–H": 4}, "energy_of_adding_the_first_eV": {"r²SCAN+rVV10": -0.56, "rev-vdW-DF2": -0.46, "optB88-vdW": -0.63, "HSE06-D3(BJ)": -0.72, "ωB97M-V": -0.66, "spread": "0.26 eV (46%)"}, "loss_by_heat": {"equation": "C₆H₅O* + H* → phenol", "doubts": ["Some of these results are doubtful; see the notes after them."], "reaction_energy_with_the_by_product_in_the_gas_eV": {"r²SCAN+rVV10": 1.21, "rev-vdW-DF2": 1.0, "optB88-vdW": 1.2, "HSE06-D3(BJ)": 1.29, "ωB97M-V": 1.29, "spread": "0.29 eV (24%)"}, "vibrations": "calculated", "log10_rate_per_molecule_per_second": {"r²SCAN+rVV10": [7.2, 9.0, 9.8], "rev-vdW-DF2": [8.5, 9.4, 10.0], "optB88-vdW": [7.3, 9.3, 10.1], "HSE06-D3(BJ)": [6.4, 8.6, 9.4], "ωB97M-V": [6.5, 8.6, 9.5], "spread": [2.1, 0.8, 0.7]}, "notes_on_the_results": {"doubts": ["The layer is crowded, in that its weakest molecule gains 0.3 eV less than a lone one in r²SCAN+rVV10. Any one molecule's loss can relieve that, so a fast loss may only thin the layer."]}}}}, "precursor_on_a_full_layer": {"TiN(100)": {"cell": "1.78 nm², with 280 atoms in the slab and its layer, 2×2 k-points and a cutoff of 540 eV", "doubts": ["Some of these results are doubtful; see the notes after them."], "whole_molecule": {"held_by": "the charge that it has traded with the surface, with no bond or hydrogen bond, going by distances", "shortest_distances_Å": {"its Cl to an inhibitor's H": 2.69}, "height_of_its_Mo_above_the_undisturbed_layer's_highest_heavy_atom_Å": 3.7, "bader_charge_of_the_bound_molecule_e": -0.65, "binding_energy_eV": {"r²SCAN+rVV10": -1.31, "rev-vdW-DF2": -1.05, "optB88-vdW": -1.28, "spread": "0.26 eV (20%)"}, "vibrations": "estimated", "desorption": {"log10_prefactor_per_second_at_400_C": 16.8, "log10_rate_constant_per_second": {"r²SCAN+rVV10": [5.6, 8.1, 9.7], "rev-vdW-DF2": [8.1, 10.0, 11.3], "optB88-vdW": [5.8, 8.3, 9.9], "spread": [2.5, 1.9, 1.6]}}}, "notes_on_the_results": {"doubts": ["The bound precursor is partly or wholly an ion, with no bond to the face or the layer. Such ions repel, so this binding holds only for about one to a cell, and doesn't show that they would fill the sites. No hybrid checked that transfer of charge, which semilocal functionals tend to overstate."]}}, "Al₂O₃": {"note": "These take the layer as given, though r²SCAN+rVV10 doesn't show it to stay at 250 or 400 or 550 °C.", "cell": "1.11 nm², with 151 atoms in the slab and its layer, 1×1 k-points and a cutoff of 540 eV", "doubts": ["Some of these results are doubtful; see the notes after them."], "not_searched": ["The products of scission of its Mo–Cl bond didn't keep their bonds as DFT relaxed them."], "whole_molecule": {"held_by": "no bond or hydrogen bond, going by distances", "shortest_distances_Å": {"its Cl to an inhibitor's H": 2.86}, "height_of_its_Mo_above_the_undisturbed_layer's_highest_heavy_atom_Å": 1.3, "bader_charge_of_the_bound_molecule_e": -0.17, "binding_energy_eV": {"r²SCAN+rVV10": -0.69, "rev-vdW-DF2": -0.62, "optB88-vdW": -0.86, "HSE06-D3(BJ)": -0.77, "spread": "0.24 eV (35%)"}, "vibrations": "estimated", "desorption": {"log10_prefactor_per_second_at_400_C": 16.5, "log10_rate_constant_per_second": {"r²SCAN+rVV10": [11.3, 12.5, 13.2], "rev-vdW-DF2": [11.9, 13.0, "at once"], "optB88-vdW": [9.6, 11.2, 12.1], "HSE06-D3(BJ)": [10.5, 11.9, 12.7], "spread": [2.3, 1.8, null]}}}, "notes_on_the_results": {"doubts": ["D3's coefficients for Mo switch near these structures, by a step of about 0.10 eV for each such atom, so HSE06-D3(BJ)'s values are less sure."]}}}, "precursor_on_a_layer_with_one_molecule_missing": {"TiN(100)": {"cell": "1.78 nm², with 268 atoms in the slab and its layer, 2×2 k-points and a cutoff of 540 eV", "doubts": ["Some of these results are doubtful; see the notes after them."], "whole_molecule": {"held_by": "the charge that it has traded with the surface, with no bond or hydrogen bond, going by distances", "shortest_distances_Å": {"its Cl to an inhibitor's H": 2.64}, "height_of_its_Mo_above_the_undisturbed_layer's_highest_heavy_atom_Å": 3.5, "bader_charge_of_the_bound_molecule_e": -0.65, "binding_energy_eV": {"r²SCAN+rVV10": -1.35, "rev-vdW-DF2": -1.09, "optB88-vdW": -1.33, "spread": "0.26 eV (19%)"}, "vibrations": "estimated", "desorption": {"log10_prefactor_per_second_at_400_C": 16.8, "log10_rate_constant_per_second": {"r²SCAN+rVV10": [5.2, 7.8, 9.4], "rev-vdW-DF2": [7.7, 9.8, 11.0], "optB88-vdW": [5.4, 8.0, 9.6], "spread": [2.5, 2.0, 1.6]}}}, "notes_on_the_results": {"doubts": ["The bound precursor is partly or wholly an ion, with no bond to the face or the layer. Such ions repel, so this binding holds only for about one to a cell, and doesn't show that they would fill the sites. No hybrid checked that transfer of charge, which semilocal functionals tend to overstate.", "The search took the layer to a lower form. Relaxed alone in r²SCAN+rVV10, it lies 0.45 eV lower for the bound precursor, and that energy counts from it. No barrier to the layer's change was calculated."]}}, "Al₂O₃": {"note": "These take the layer as given, though r²SCAN+rVV10 doesn't show it to stay at 250 or 400 or 550 °C.", "cell": "1.11 nm², with 141 atoms in the slab and its layer, 1×1 k-points and a cutoff of 540 eV", "whole_molecule": {"held_by": "bonding of its Cl to the face's Al and hydrogen bonding of its Cl to the face's H", "shortest_distances_Å": {"its Cl to the face's H": 2.31, "its Cl to the face's Al": 2.39}, "height_of_its_Mo_above_the_undisturbed_layer's_highest_heavy_atom_Å": -1.2, "bader_charge_of_the_bound_molecule_e": -0.74, "binding_energy_eV": {"r²SCAN+rVV10": -1.3, "rev-vdW-DF2": -1.1, "optB88-vdW": -1.42, "HSE06-D3(BJ)": -1.5, "spread": "0.40 eV (31%)"}, "vibrations": "estimated", "desorption": {"log10_prefactor_per_second_at_400_C": 17.6, "log10_rate_constant_per_second": {"r²SCAN+rVV10": [5.0, 7.8, 9.6], "rev-vdW-DF2": [6.9, 9.3, 10.8], "optB88-vdW": [3.9, 7.0, 8.9], "HSE06-D3(BJ)": [3.1, 6.4, 8.4], "spread": [3.8, 2.9, 2.4]}}}, "other_reactions": [{"equation": "O–H* + MoCl₅ → O–MoCl₄* + HCl", "doubts": ["Some of these results are doubtful; see the notes after them."], "r²SCAN+rVV10": {"reaction_energy_with_the_by_product_in_the_gas_eV": -0.63}, "notes_on_the_results": {"doubts": ["Other bonds changed too, or an inhibitor was pushed up, and the energies include that."]}}]}}, "comparison": {"about": "These are calculated steps on ideal slabs, and no forecast of whether or where a film grows, even where the methods agree. A rule that we built on such steps called 22 of 50 published cases of selective deposition rightly (44%), where always saying “no selectivity” gets 25. What follows comes from the same states as the rates above. The precursor's uptake is how often an empty site gains it for at least a second. Where the bound molecule stays that long, every collision is assumed to count, less any that a calculated saddle before that state turns back. Otherwise it's the collisions times the chance of its likeliest reaction that leaves its central atom there. It has a range where a product can fall back or carry that atom off, or where the whole molecule, if it ignored its neighbours, would fill most sites but leaves within a second, as the further step that uses that state up takes a second or no time. Where r²SCAN+rVV10 has a by-product leave within that second, its calculated exit is the further step, and gives no range. By our own criterion the inhibitor stays where a lone molecule takes the layer's form within 100 s at 100 Pa, and then can't return to the gas within a second. A form that loses an H to a metal, or an acidic one to a bare metallic nitride's N or a metal's adsorbed O (whose hop to the metal is assumed), stays instead unless it's over 0.2 eV uphill in free energy, with that H adsorbed or gone as H₂ at 0.1 Pa, and always where we lack the H's energy. The layer is then taken to be complete, unless heat removes one of its molecules, or takes one over the top of a scission on a metal (other than a β hydrogen's), within a second, which may only thin it, and the precursor then has no rate. Nor has it where a form that wouldn't last crosses such a top, or loses one of two fragments other than H, sooner than it returns to the gas. Otherwise, where no form stays the surface is taken to be clean, though a few molecules may still break there, and where only another form does, whose layer wasn't calculated, the precursor has no rate. A layer is full by our own cut-off on what a further molecule gains, and a missing molecule's site is as it was before the inhibitor came. Further bonds, cross-links and reactions of a molecule's leftover ligands are left out, and only a few sorts of loss were searched. A form that has given off a by-product is assumed not to return, though on a hydroxylated oxide it might, by taking a neighbouring OH's proton.", "the_inhibitor's_fate": {"TiN(100)": {"note": "These leave out its decomposition, which has no calculated rate.", "r²SCAN+rVV10": ["stays unless it decomposes", "stays unless it decomposes", "stays unless it decomposes"], "rev-vdW-DF2": ["stays but may not fill its layer", "stays but may not fill its layer", "stays but may not fill its layer"], "optB88-vdW": ["stays unless it decomposes", "stays unless it decomposes", "stays but may not fill its layer"]}, "Al₂O₃": {"r²SCAN+rVV10": ["thins or decomposes", "thins or decomposes", "thins or decomposes"], "rev-vdW-DF2": ["thins or decomposes", "thins or decomposes", "thins or decomposes"], "optB88-vdW": ["thins or decomposes", "thins or decomposes", "thins or decomposes"], "HSE06-D3(BJ)": ["thins or decomposes", "thins or decomposes", "thins or decomposes"], "ωB97M-V": ["thins or decomposes", "thins or decomposes", "thins or decomposes"]}}, "log10_of_the_precursor's_uptake_on_TiN(100)_over_that_on_Al₂O₃": {"without the inhibitor": {"r²SCAN+rVV10": [0.0, 0.0, 0.0], "rev-vdW-DF2": [0.0, 0.0, 0.0], "optB88-vdW": [0.0, 0.0, 0.0], "spread": [0.0, 0.0, 0.0]}}, "at_400_C": {"the inhibitor": "By r²SCAN+rVV10, on TiN(100) the inhibitor stays unless it decomposes, and on Al₂O₃ it thins or decomposes. On TiN(100) the layer's form lasts only if the H that it loses is carried off. On TiN(100) no rate is given for the layer's loss by heat or H₂. On Al₂O₃ heat removes a better-held molecule of the layer in about 10^-9 s (C₆H₅O* + H* → phenol, +1.2 eV). What that leaves can differ from the calculated gap.", "without the inhibitor": "By r²SCAN+rVV10, on TiN(100) the precursor binds by 6.6 eV and stays, and is assumed to be taken up at every collision, which is an upper limit, as any barrier on its way in is left out. On Al₂O₃ the precursor is taken up by reacting (O–H* + MoCl₅ → O–MoCl₄* + HCl), at about 10^4 s⁻¹. On Al₂O₃ part of that reaction's way has no calculated top, so the rate may be too high. Its calculated uptake is within tenfold on the two by all 3 methods. It's over 1 s⁻¹ on both by all 3 methods."}}}